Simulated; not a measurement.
{"what": "Modifying a surface, as before an etch: added I, on bare Cu(100)", "coverage": "4 I atoms in the cell, which is 3.9 per nm², or 1/4 for each (1×1) cell of the unreconstructed face", "series": "The coverage changes, through 1, 4, 8 and 12 in the cell.", "method": "Plane-wave PAW DFT in our DFT code, with a smooth cutoff centred on 570 eV, a Γ-centred 3×3 mesh, a dipole correction, and Gaussian smearing of 0.2 eV, extrapolated to zero. Slabs and gases were relaxed in r²SCAN+rVV10. RPBE and rev-vdW-DF2 are single points on the r²SCAN+rVV10 structures and lattice, and of those only rev-vdW-DF2 has dispersion. The cell keeps the untreated lattice, so a modified layer can be strained. Energies have no zero-point, thermal or spin–orbit terms, and none is a barrier. Each slab's energy had a search for lower electronic states, spin-polarised ones included. Each gas is the lowest of a few shapes, in each functional's own lowest spin, which needn't be the measured ground state.", "starting_surface": "Cu₈₀, over 101.4 Å². The slab was cut from the bulk crystal, with 5 atomic layers. The lowest 2 are held at the bulk's places.", "search": "Basin hopping with short anneals, on the learned potentials PET-MAD-XS and PET-MAD-S (1.6), which have no spin, tried 9,682 structures, with the added atoms on the surface, in its bonds and beneath it. The lowest structures with other added elements were also tried here, first on a learned potential. The surface's own atoms could move, but none was added or lost. A structure didn't count if a molecule had come off, if two like added atoms had bonded, if one lay among the held atoms, or if it stood over 6 Å above the starting top. DFT calculated 9 of them and relaxed 2, with PET-MAD-S choosing the optimiser's steps. DFT ranked them without spin, apart from the few that had a search for lower states, and then tried 1 of the others again with spin. The lowest in this cell needn't be the real surface's form, nor one that it can reach.", "known_errors": "This kind's check against measurements passed for structures, and missed for energies and levels. In r²SCAN+rVV10, 25 bond lengths of adatoms on metals, Si and Ge were off by a mean 1.3% (0.03 Å), and the commonest site was right in all 30 layers, though for I on Ni(100) the lowest structure was a rebuilt one, and not the measured overlayer. It overbound H, O, Cl and I on metals by a mean 12% of the bond to the free atom (0.41 eV in 14 cases, against a mark of 8%), and by 28% in the four with a halogen. On those 14, rev-vdW-DF2 erred by 12% and RPBE by 5%. They take the lowest calculated coverage, which can be below the measured one. In r²SCAN+rVV10, eight changes of a work function, ionisation energy or electron affinity were off by a mean 38% (0.51 eV, against a mark of 25%), and 11 of 12 measured signs were right. The largest error was 87% (2.6 eV), for O on diamond, where the search found a rebuilt layer that the real surface needn't have. Against nine measured enthalpies of reactions among main-group gases, the bare electronic energies were off by a mean 2% (0.16 eV) in r²SCAN+rVV10, 8% in RPBE, 5% in rev-vdW-DF2 and 2% in HSE06. Against four of tungsten's fluorides, which also lack spin–orbit coupling, r²SCAN+rVV10 overbound by a mean 7% (0.9 eV). Removal energies haven't been checked against measurements, and aren't etch rates. They can jump by several eV between coverages, with how well the hole heals. Of about 1,600 whose remaining atoms another calculation also reached, a fifth were over 10% lower with the rest in its lowest known form. RPBE's removal energies can be far below the others'. In one test each on Si, TiN and HfO₂, relaxing the slabs in RPBE at its own volume raised them by 1, 5 and 19% (up to 0.65 eV), which closed under a fifth of that difference. A second search, twice as hard and from another seed, ended over 0.05 eV a cell above or below the first in 3 of 78 plain overlayers, and in 33 of 76 rebuilt layers. Those 33 differed by a median 3% of the mean reaction energy (0.04 eV), and four by over 10%. On the same structures and one k-point, VASP differed from our DFT code by a mean 0.7% in both 173 reaction energies (0.01 eV) and 100 removal energies (0.03 eV).", "lowest_structure_in_r²SCAN+rVV10": "The added atoms lie on the surface, and break none of its back bonds.", "reaction_energies_eV (negative is downhill)": [{"reaction": "1/2 I₂(g) → I(surface)", "mean_from_the_starting_surface": {"r²SCAN+rVV10": -2.31, "RPBE": -1.41, "rev-vdW-DF2": -1.95}, "methods_on_its_sign": "they agree", "mean_from_1_to_4_in_the_cell": {"r²SCAN+rVV10": -2.33, "RPBE": -1.43, "rev-vdW-DF2": -1.97}}, {"reaction": "I(g) → I(surface)", "mean_from_the_starting_surface": {"r²SCAN+rVV10": -3.36, "RPBE": -2.41, "rev-vdW-DF2": -3.06}, "methods_on_its_sign": "they agree"}, {"reaction": "HI(g) → I(surface) + 1/2 H₂(g)", "mean_from_the_starting_surface": {"r²SCAN+rVV10": -2.26, "RPBE": -1.38, "rev-vdW-DF2": -1.94}, "methods_on_its_sign": "they agree"}], "taking_off_an_atom": {"about": "The energy to take one atom of the surface into the gas, alone or with ligands from within 5 Å. PET-MAD-S ranked up to 12 unlike atoms that have enough within that reach, mostly with only their own and the nearest others, and DFT relaxed what the easiest of those left behind. That had no further search, so each value is an upper bound on its reaction's energy in this cell. A lone atom was taken from a modified site. Bonds and moves are net changes, since a like atom can drop into the hole. Only these products were tried.", "from_this_surface": [{"leaves_as": "Cu(g)", "its_unpaired_electrons_in_r²SCAN+rVV10": 1, "energy_eV": {"r²SCAN+rVV10": 4.65, "RPBE": 3.31, "rev-vdW-DF2": 4.02}, "methods_on_the_sign": "they agree", "bonds_cut": {"Cu–Cu": 8, "Cu–I": 1}, "atoms_tried": 1, "largest_move_of_the_rest_Å": 0.09}, {"leaves_as": "CuI(g)", "its_unpaired_electrons_in_r²SCAN+rVV10": 0, "energy_eV": {"r²SCAN+rVV10": 4.89, "RPBE": 2.97, "rev-vdW-DF2": 4.15}, "methods_on_the_sign": "they agree", "bonds_cut": {"Cu–Cu": 8, "Cu–I": 3}, "its_ligands": "It had 1 of its 1 ligand already.", "atoms_tried": 1, "largest_move_of_the_rest_Å": 0.09}, {"leaves_as": "CuI₂(g)", "its_unpaired_electrons_in_r²SCAN+rVV10": 1, "energy_eV": {"r²SCAN+rVV10": 5.86, "RPBE": 3.38, "rev-vdW-DF2": 5.0}, "methods_on_the_sign": "they agree", "bonds_cut": {"Cu–Cu": 8, "Cu–I": 7}, "its_ligands": "It had 1 of its 2 ligands, and took 1 from other atoms.", "atoms_tried": 1, "largest_move_of_the_rest_Å": 0.08}], "from_the_starting_surface": [{"leaves_as": "Cu(g)", "its_unpaired_electrons_in_r²SCAN+rVV10": 1, "energy_eV": {"r²SCAN+rVV10": 4.73, "RPBE": 3.5, "rev-vdW-DF2": 4.13}, "methods_on_the_sign": "they agree", "bonds_cut": {"Cu–Cu": 8}, "atoms_tried": 1, "largest_move_of_the_rest_Å": 0.03}]}, "the_modified_layer": {"about": "All in r²SCAN+rVV10, as means over each group. For the surface's own atoms, two numbers are the values before and after the modification. Bonds are judged by distance. A back bond joins two of the starting surface's atoms, other than H and terminal groups, and counts as broken once it's 25% longer or another atom has gone into it. ICOHP (more negative for a stronger covalent bond, and not a bond energy) and the bond order ICOBI come from our DFT code's own, still provisional projection, and compare only between bonds of the same elements. Bader's charges are left out where their basins are in doubt. Löwdin's depend on the projection, and show only trends.", "added_atoms": [{"atoms": "4 I, bonded to 4 Cu", "height_over_those_Å": 2.03, "Bader_charge_e": -0.33, "Löwdin_charge_e": -0.31, "I–Cu": {"length_Å": 2.707, "ICOHP_eV": -0.97, "ICOBI": 0.16}}], "lowest_and_highest_added_atom_over_the_starting_top_Å": [2.05, 2.05], "mean_distance_to_the_nearest_like_added_atom_Å": {"I": 5.03}, "the_surface's_atoms": [{"atoms": "16 Cu, bonded to 1 I of the added atoms", "rise_Å": 0.02, "Bader_charge_e": [-0.02, 0.07], "change_of_Löwdin_charge_e": 0.11, "back_bonds_an_atom": {"before": 8.0, "kept": 8.0}, "kept_back_bonds": {"to": "Cu", "length_Å": [2.499, 2.51], "ICOHP_eV": [-0.91, -0.88], "ICOBI": [0.129, 0.121]}}], "broken_back_bonds_in_the_cell": 0}, "levels_eV": {"work_function_before_and_after": {"r²SCAN+rVV10": [4.59, 4.47], "RPBE": [4.34, 4.25], "rev-vdW-DF2": [4.76, 4.57]}, "its_change": {"r²SCAN+rVV10": -0.13, "RPBE": -0.09, "rev-vdW-DF2": -0.19}}, "other_structures": {"others_that_r²SCAN+rVV10_relaxed_to_within_0.01_to_0.2_eV_a_cell": 0, "some_with_other_sites_or_bonds (which needn't be the next lowest)": [{"r²SCAN+rVV10_energy_above_this_one_eV_a_cell": 0.86, "added_atoms": "2 I bonded to 3 Cu; 2 I bonded to 4 Cu. Broken bonds of the surface's own: 8. New ones: 4."}]}, "structure": {"about": "Relaxed in r²SCAN+rVV10, in Cartesian Å, and without its 32 deepest atoms.", "cell": [[10.07, 0.0, 0.0], [0.0, 10.07, 0.0], [0.0, 0.0, 27.0]], "added": ["I 5.04 10.07 11.14", "I 5.04 5.03 11.14", "I 0.00 5.04 11.14", "I 10.07 10.07 11.14"], "others": ["Cu 1.27 3.77 9.11", "Cu 1.27 8.80 9.11", "Cu 3.77 3.77 9.11", "Cu 6.30 8.80 9.11", "Cu 6.31 3.77 9.11", "Cu 8.80 8.80 9.11", "Cu 3.77 8.80 9.11", "Cu 1.27 1.27 9.11", "Cu 8.80 3.77 9.11", "Cu 1.27 6.30 9.11", "Cu 3.77 1.27 9.11", "Cu 6.30 1.27 9.11", "Cu 6.30 6.30 9.11", "Cu 3.77 6.30 9.11", "Cu 8.80 6.30 9.11", "Cu 8.80 1.27 9.11", "Cu 2.52 2.52 7.40", "Cu 7.55 7.55 7.40", "Cu 2.52 7.55 7.40", "Cu 7.55 2.52 7.40", "Cu 5.04 2.52 7.34", "Cu 2.52 5.03 7.34", "Cu 0.00 7.55 7.34", "Cu 5.04 7.55 7.34", "Cu 7.55 10.07 7.34", "Cu 0.00 2.52 7.34", "Cu 2.52 10.07 7.34", "Cu 7.55 5.03 7.34", "Cu 5.04 5.03 7.32", "Cu 0.00 10.07 7.32", "Cu 5.04 10.07 7.32", "Cu 0.00 5.03 7.32", "Cu 3.77 3.77 5.56", "Cu 3.77 1.26 5.56", "Cu 8.81 3.77 5.56", "Cu 3.77 6.30 5.56", "Cu 3.77 8.81 5.56", "Cu 6.30 3.77 5.56", "Cu 6.30 6.30 5.56", "Cu 6.30 8.81 5.56", "Cu 6.30 1.26 5.56", "Cu 8.81 8.81 5.56", "Cu 8.81 1.26 5.56", "Cu 8.81 6.30 5.56", "Cu 1.26 8.81 5.56", "Cu 1.26 1.26 5.56", "Cu 1.26 3.77 5.56", "Cu 1.26 6.30 5.56"]}, "run_times": ["r²SCAN+rVV10 relaxation of the starting surface in our DFT code, with other functionals' single points (80 atoms): 1,246 s on 16 vCPUs (AMD EPYC).", "r²SCAN+rVV10 relaxations of a gas in our DFT code, with other functionals' single points, 7 runs (1 to 3 atoms): 29 to 1,173 s each on 8 vCPUs (AMD EPYC).", "relaxations with the treatment undone, on the learned potential PET-MAD-S (1.6): 17 s on 32 vCPUs (Intel Xeon 6975P-C).", "r²SCAN+rVV10 relaxations of the surfaces that products leave behind, in our DFT code, with other functionals' single points, 2 runs (79 to 82 atoms): 640 to 2,587 s each on 32 vCPUs (AMD EPYC).", "basin hopping on the learned potentials PET-MAD-XS and PET-MAD-S (1.6), 2 runs (84 atoms): 632 to 770 s each on 16 vCPUs (AMD EPYC).", "r²SCAN+rVV10 relaxations of a coverage's candidates in our DFT code, with other functionals' single points, 2 runs (84 atoms): 1,410 to 1,412 s each on 32 vCPUs (AMD EPYC, Intel Xeon).", "relaxations with a learned potential, and not DFT (84 atoms): 1 s on one shared H100."]}